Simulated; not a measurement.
{"formula": "Ru2VSi", "space_group": "Fm-3m", "property": "the formation energy and the cohesive energy", "method": {"name": "the RPA on formation and cohesion, starting from the crystal as relaxed in r²SCAN", "program": "VASP 6.6.1", "as_run": ["VASP calculated the energy by the RPA, with exact exchange, on r²SCAN's orbitals, for the structure that r²SCAN relaxed, and moved no atom."], "by_quantity": ["formation energy: RPA"], "in_general": "Exact exchange plus correlation in the random-phase approximation (RPA), on r²SCAN's orbitals, for the relaxed crystal, its elements and most free atoms, without vibrations. It takes metals and magnets. In our tests it missed 41 measured formation enthalpies by 0.05 eV per atom on average, and r²SCAN by 0.07. Twelve light insulators' cohesive energies were 0.1 to 0.4 eV per atom below the measurements in Goldzak et al. (2022). VASP gives the exchange and correlation energies. In a second check, our DFT code repeats them for the crystal and most elements, but no free atom. Our own scripts combine and extrapolate runs with several cutoffs, k-meshes, boxes and frozen cores.", "caveats": ["In our two tests on magnetic alloys the RPA was no surer than r²SCAN: both came within 0.02 eV per atom of CoPt's measured formation enthalpy, and bound FePt about 0.1 too strongly.", "The error is judged from the changes with the k-mesh and from tests against a second program. It leaves out the RPA's own error.", "The RPA's orbitals, r²SCAN's and not PBEsol's, were chosen here partly because they matched measured energies and volumes slightly better, in tests that may have included this crystal."]}, "notes": ["VASP calculated the energy by the RPA, with exact exchange, on r²SCAN's orbitals, for the structure that r²SCAN relaxed, and moved no atom.", "In our two tests on magnetic alloys the RPA was no surer than r²SCAN: both came within 0.02 eV per atom of CoPt's measured formation enthalpy, and bound FePt about 0.1 too strongly.", "The exact exchange has a correction for the frozen outer core of Si, from separate runs with and without those shells in the valence.", "The error is judged from the changes with the k-mesh and from tests against a second program. It leaves out the RPA's own error. The calculations went as far as 48 k-points for Ru₂VSi, with reduced cutoffs on the finest mesh."], "structure": {"cell": {"a": 5.897}, "sites": [["Ru", "8c", 0.25, 0.25, 0.25], ["V", "4a", 0, 0, 0], ["Si", "4b", 0.5, 0.5, 0.5]], "relaxed_in": "r²SCAN", "starting_structure": "a calculated one from the Materials Project"}, "values": {"formation_energy_by_the_RPA_in_eV_per_atom": -0.57, "cohesive_energy_by_the_RPA_in_eV_per_atom": null}, "notes_on_the_results": {"notes": ["Formation energy by the RPA: −0.57 ± 0.04 eV per atom, from hcp Ru (space group P6_3/mmc), bcc V (space group Im-3m) and Si (space group Fd-3m), whose energies were found beforehand. Solid Ru, V and Si are as r²SCAN+rVV10 relaxed them.", "r²SCAN itself gives a formation energy of −0.643 eV per atom.", "There is no cohesive energy by the RPA, since this set-up has no energy for a free atom of V. r²SCAN itself gives a cohesive energy of 6.13 eV per atom.", "Ru₂VSi was run with spin, in the magnetic order that it was relaxed in, and r²SCAN's orbitals give it up to 0.9 μB on an atom."], "on_the_method": {"uncertainty_of_the_calculation": {"formation energy": "0.04 eV per atom"}}}, "run_times": {"this_calculation": ["Choice of k-meshes: 1 s on 4 vCPUs (Intel Xeon).", "VASP, r²SCAN ground state, 2 runs (8 atoms, spin-polarised): 61 s (2×2×2 k-mesh) and 34 min (3,888 k-points) on 16 vCPUs.", "VASP, RPA@r²SCAN total energy with its ground state (8 atoms, 2×2×2 k-mesh, 460 eV cutoff, all bands, 307 eV response cutoff, spin-polarised): 38 min on 32 vCPUs (Intel Xeon).", "VASP, EXX@r²SCAN energy with its ground state, 2 runs (8 atoms, 18 k-points, spin-polarised): 2.3 to 3.5 min each on 16 vCPUs.", "VASP, RPA@r²SCAN total energy at reduced cutoffs with its ground state (8 atoms, 2×2×2 k-mesh, 380 eV cutoff, bands to 220 eV, 150 eV response cutoff, spin-polarised): 6.2 min on 16 vCPUs (AMD EPYC).", "VASP, RPA@r²SCAN total energy at reduced cutoffs with its ground state, 2 runs (8 atoms, 380 eV cutoff, bands to 220 eV, 150 eV response cutoff, spin-polarised): 9.6 min (3×3×3 k-mesh) and 36 min (48 k-points) on 32 vCPUs.", "Together these used 57 vCPU-hours."]}}